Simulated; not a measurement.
{"formula": "TiPdGe", "space_group": "P-62m", "property": "surface energy and work function", "of": {"face": "(1 0 -1 0)", "terminations": ["Pd, with Ge at 0.42 Å beneath it as cut", "TiPdGe, with Pd at 1.48 Å beneath it as cut"]}, "method": {"name": "r²SCAN on a slab", "program": "dft", "known_error": "In our r²SCAN tests, work functions were 0.2 eV too low on average and up to 0.7 (37 faces of 16 crystals), and five elements' mean surface energies within 21% of measurement; compounds' are untested."}, "notes": ["The surface stress is rough: in our test on one face of a metal, it went from 0.8 to 1.9 N/m with the mesh and the thickness.", "The slab's two sides differ, so its energy and stress are their means, and any pair of numbers is in the order of the terminations.", "The slab is bare and stoichiometric. A learned potential (PET-OMat) chose its cut and starting positions, from which r²SCAN relaxed it, with its middle held. A reconstruction may have been missed, and no other thickness was tried.", "The remaining notes are on the crystal's structure and ground state.", "A real form can lie above another if it is made at high pressure or temperature. DFT can also misrank two forms, as r²SCAN puts rutile above anatase, and hcp Co above bcc."], "caution": "The crystal's structure or ground state is in some doubt; see the notes after the results.", "values": {"mean_surface_energy_J_per_m2": 1.79, "work_function_eV": [4.41, 4.39], "mean_tensile_surface_stress_averaged_over_directions_N_per_m": 2.6, "outer_atoms_move_out_from_slab_middle_A": [{"Pd": -0.12}, {"Pd": -0.17, "Ge": 0.21, "Ti": -0.25}]}, "structure": {"cell": {"a": 6.595, "c": 3.714}, "sites": [["Ti", "3f", 0.4118, 0, 0], ["Pd", "3g", 0.7404, 0, 0.5], ["Ge", "1a", 0, 0, 0], ["Ge", "2d", "1/3", "2/3", 0.5]], "relaxed_in": "r²SCAN", "starting_structure": "a measured one from the Crystallography Open Database", "slab": {"atoms": 27, "thickness_A": 17.1, "surface_cell": {"a": 3.71, "b": 6.6, "gamma": 90.0}}}, "ground_state": {"method": "r²SCAN", "program": "dft", "energy_above_hull_meV_per_atom": 30, "magnetic_order": "none"}, "notes_on_the_results": {"notes": ["The cut breaks 16.3 Ti–Pd (3.02 Å), 12.2 Pd–Ge (2.48 to 2.53 Å), 12.2 Ti–Ge (2.72 Å), 8.2 Pd–Pd (2.97 Å) and 8.2 Ti–Ti (3.45 Å) bonds per nm², for the two new faces together.", "Another cut of this face gives 1.87 J/m², as the mean of its two sides.", "The remaining notes are on the crystal's structure and ground state.", "The crystal lies 30 meV per atom above another structure of this formula, one from the Materials Project in space group Pnma."]}, "run_times": {"this_property": ["The learned potential PET-OMat, first guess at the structure, which DFT may not use (9 atoms): 9 s on 4 vCPUs (Intel Xeon).", "The learned potential PET-OMat, screening and relaxations of candidate slabs, 3 runs (at most 112 atoms): from 33 s (1 face) to 3.3 min (11 faces) on 16 vCPUs, summing to 5.2 min.", "r²SCAN relaxation in a fixed cell (45 atoms, 25 k-points, cell with vacuum, 7 steps): 92 s on 16 vCPUs (AMD EPYC).", "r²SCAN single point (45 atoms, 64 k-points, cell with vacuum): 6 s on one H100 GPU.", "r²SCAN single point, 2 runs (9 atoms): 83 s (1,728 k-points) and 3.0 min (1,620 k-points) on 4 vCPUs.", "r²SCAN relaxation in a fixed cell, 3 runs (cell with vacuum): from 29 s (27 atoms, 36 k-points, 5 steps) to 2.0 min (54 atoms, 30 k-points, 5 steps) on 16 vCPUs (AMD EPYC), summing to 3.5 min.", "r²SCAN single point, 4 runs: from 24 s (27 atoms, 81 k-points, cell with vacuum) to 2.1 min (54 atoms, 75 k-points, cell with vacuum) on 16 vCPUs (AMD EPYC), summing to 4.5 min.", "r²SCAN single point (9 atoms, 1,458 k-points): 33 s on 4 vCPUs (AMD EPYC).", "Together these used 4.3 vCPU-hours and 6 s of an H100.", "These runs were for 4 cuts of its faces together."]}}